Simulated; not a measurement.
{"formula": "BaPdTeO6", "space_group": "P312", "property": "point defect", "of": {"defect": "interstitial O"}, "method": {"name": "HSE06 supercell at one k-point, with the atoms held where r²SCAN left them after a search in PBEsol, and corrected for its size", "program": "VASP 6.6.1, with our DFT code for the band gap and the permittivities, and pydefect 0.10.1 for the correction"}, "notes": ["Charges from +2 to −2 were calculated, in a supercell of 72 atoms whose images lie 10.4 Å apart. There, at one mean-value k-point, away from Γ, VASP relaxed 20 defect structures with PBEsol, and then, with r²SCAN, the best at each charge that the defect held. A relaxation stops, often at its first step in the second functional, once it is predicted to gain under 4 meV more in the first or 8 meV in the second, and that gain is counted. One that runs out of steps may have up to 50 meV left. The size correction (after Kumagai and Oba) uses a static permittivity of 7.7 to 11.4 by axis.", "Each charge's spin was chosen at a k-point that splits degenerate levels, and in PBEsol unless another came close there, so a higher one may be the true one. Only its likeliest places were calculated, so a lower one may have been missed. Only the nearest neighbours are listed, so longer bonds may be left out.", "In such a compound of Pd, HSE06's gap may be too wide as well as too narrow, and the levels' depths err with it.", "The remaining notes are on the crystal's structure and ground state.", "In our tests on compounds of Rh, Ir, Pd, Pt or Au with oxygen or a halogen, the gap in r²SCAN was typically 30 to 50% narrower than HSE06's, which may itself be too wide."], "caution": "Some of these results are doubtful; see the notes after them.", "structure": {"cell": {"a": 5.22, "c": 5.841}, "sites": [["Ba", "1a", 0, 0, 0], ["Pd", "1d", "1/3", "2/3", 0.5], ["Te", "1f", "2/3", "1/3", 0.5], ["O", "6l", 0.3798, 0.0095, 0.6873]], "relaxed_in": "r²SCAN", "starting_structure": "a calculated one from the Alexandria database"}, "values": {"host_band_gap_eV": 3.32, "stable_charges": [1, 0], "transition_levels": [{"charges": "+1/0", "above_valence_band_eV": 0.95, "below_conduction_band_eV": 2.37}]}, "ground_state": {"method": "r²SCAN", "program": "our DFT code", "energy_above_hull_meV_per_atom": 0, "magnetic_order": "none"}, "notes_on_the_results": {"notes": ["VASP then ran HSE06 on two of the defect's structures and on the perfect cell, with the atoms held. Those are the states that were stable in r²SCAN or might become so, and the hybrid hasn't tested any other charge. The valence-band top is the perfect cell's highest level, moved by r²SCAN's step from its k-point to the true top, and the gap of 3.3 eV is HSE06's by our DFT code. These values leave out spin–orbit coupling, which narrows the ground state's gap by 0.05 eV.", "As the Fermi level rises through the gap, the defect's charge goes from +1 to 0. (+1/0) lies 0.95 eV above the valence-band top and 2.37 eV below the conduction-band bottom. No negative state was found to be stable in the gap.", "Counting from the valence-band top, the study from r²SCAN's energies, in the same gap, has (+1/0) at 1.06 eV.", "At a charge of 0, it has 1 O at 1.44 Å, and one O atom has moved 0.8 Å away from it. At a charge of +1, with one unpaired electron and 88% of the atoms' spin on two O, it has 1 O at 1.35 Å, and one O atom has moved 0.9 Å away from it.", "At a charge of +1, HSE06 leaves a force of 2.1 eV/Å, net of any in the perfect cell, on an atom, so that state might gain up to some tenths of an eV by relaxing."], "on_the_method": {"known_error": "This sort of defect wasn't checked systematically, but donors' levels deeper than 0.1 eV were 0.3 eV from measured ones on average, and anion vacancies' 0.5 eV."}}, "run_times": {"this_property": ["Our DFT code, r²SCAN single point (9 atoms, 81 k-points): 12 s on 4 vCPUs (Intel Xeon).", "Our DFT code, HSE06 single point with band energies (9 atoms, 81 k-points, bands at 1 k-point): 19 s on 16 vCPUs (AMD EPYC).", "Our DFT code, r²SCAN single point with band energies (9 atoms, 180 k-points, bands at 4 k-points): 16 s on 4 vCPUs (Intel Xeon).", "Our DFT code, r²SCAN DFPT Γ-point phonons, permittivity and Born charges with their ground state (9 atoms, 5×5×5 k-mesh, further k-points of its own for the field's response): 25 s on 16 vCPUs (AMD EPYC).", "pydefect, finite-size charge corrections, 18 runs: 2 to 3 s each on 4 vCPUs, summing to 37 s.", "Its runs, timed or not, include those on the perfect crystal, and the semilocal search for the defect's structures."]}}